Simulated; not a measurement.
{"formula": "Cu3Pt4O12", "space_group": "Im-3", "property": "magnetic moments under pressure", "method": {"name": "r²SCAN, from cells of slightly less and more volume with the shape and atoms relaxed, at 0 K", "program": "dft", "known_error": "In our tests of r²SCAN on three strongly magnetic metals, the net moment's fall with pressure was within 12% of the measured one in two of them, but three times too small in YFe₂, and in 29 crystals whose d ln m/d ln V was 1 or more, another meta-GGA found no magnetic order in half, and typically differed by a factor of two in the rest."}, "notes": ["The values leave out spin–orbit coupling.", "The remaining notes are on the crystal's structure and ground state.", "r²SCAN binds monovalent Cu in oxides too weakly against divalent Cu and the metal, by about 0.1 eV for each Cu atom in our test against measurement. So it makes Cu₂O unstable against CuO and Cu, though the real one is stable.", "Without a U, r²SCAN can turn an insulating oxide or halide with moments into a metal.", "r²SCAN can give a metal moments that are too large, or that the real one lacks, and can choose the wrong order."], "caution": "Some of these results are doubtful; see the notes after them.", "structure": {"cell": {"a": 7.416}, "sites": [["Cu", "6b", 0, 0.5, 0.5], ["Pt", "8c", 0.25, 0.25, 0.25], ["O", "24g", 0, 0.1791, 0.3253]], "relaxed_in": "r²SCAN", "starting_structure": "a calculated one from the Alexandria database"}, "values": {"log_moment_slope_with_log_volume": 1.42, "hydrostatic_bulk_modulus_GPa": 229}, "ground_state": {"method": "r²SCAN", "program": "dft", "energy_above_hull_meV_per_atom": 66, "magnetic_order": "antiferromagnetic", "kind_of_order_is_decided_in_this_method": false}, "notes_on_the_results": {"notes": ["With 2% less and more volume (steps of 0.02 in ln V), and the shape and atoms relaxed, in the same magnetic order, the pressure changes by +4.79 and −4.35 GPa, which is a bulk modulus of 229 GPa.", "The integral of the spin density's size, which is 0.05 μB per atom, changes by −3.06% when squeezed and by +2.61% when stretched, so d ln m/d ln V is 1.42.", "Its elastic constants didn't settle whether the structure is mechanically stable, and these results are for it with its symmetry kept.", "The remaining notes are on the crystal's structure and ground state.", "The magnetic order is undecided, since the lowest states are too close to rank with confidence."]}, "run_times": {"this_property": ["r²SCAN relaxation in a fixed cell, 3 runs (38 atoms, 250 k-points, spin-polarised): from 74 s (3 steps) to 2.4 min (4 steps) on 16 vCPUs (Intel Xeon), summing to 4.8 min."]}}